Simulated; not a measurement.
{"formula": "Li6Ho(BO3)3", "space_group": "P2_1/c", "property": "point defect", "of": {"defect": "Be on B's site", "site": ["B", "4e", 0.4145, 0.6354, 0.3381]}, "method": {"name": "HSE06 supercell at one k-point, with the atoms held where r²SCAN left them after a search in PBEsol, and corrected for its size", "program": "VASP 6.6.1, with our DFT code for the band gap and the permittivities, and pydefect 0.10.1 for the correction"}, "notes": ["This Be has no valence electron left to give once the defect's charge is −1, so at +1 the further holes are on the host's atoms. Only the nearest neighbours are listed, so longer bonds may be left out.", "The remaining notes are on the crystal's structure and ground state.", "Ho is calculated as trivalent, with its 4f electrons held in the core, so their moment and levels are left out. Its PAW file is pslibrary's, regenerated with an added f projector that was set by agreement with VASP.", "The gap in r²SCAN is usually too narrow, but the 4f levels that are left out, above all Pr's and Tb's, can really lie inside a wide gap, and make the real one narrower still."], "caution": "Some of these results are doubtful; see the notes after them.", "values": {"host_band_gap_eV": 6.59, "stable_charges": [1, 0, -1], "transition_levels": [{"charges": "+1/0", "above_valence_band_eV": 0.81, "below_conduction_band_eV": 5.78}, {"charges": "0/-1", "above_valence_band_eV": 1.06, "below_conduction_band_eV": 5.52}]}, "structure": {"cell": {"a": 7.144, "b": 16.285, "c": 6.611, "beta": 105.28}, "sites": [["Li", "4e", 0.0459, 0.03, 0.1705], ["Li", "4e", 0.0609, 0.7049, 0.0457], ["Li", "4e", 0.1936, 0.5347, 0.0557], ["Li", "4e", 0.2154, 0.2058, 0.8657], ["Li", "4e", 0.3643, 0.0531, 0.9166], ["Li", "4e", 0.4291, 0.0037, 0.3236], ["Ho", "4e", 0.4194, 0.6903, 0.8475], ["B", "4e", 0.0599, 0.6155, 0.6892], ["B", "4e", 0.2147, 0.1213, 0.5001], ["B", "4e", 0.4145, 0.6354, 0.3381], ["O", "4e", 0.0363, 0.0884, 0.4141], ["O", "4e", 0.0782, 0.6987, 0.7292], ["O", "4e", 0.1076, 0.0788, 0.9241], ["O", "4e", 0.2237, 0.5685, 0.7711], ["O", "4e", 0.2409, 0.2032, 0.5581], ["O", "4e", 0.3526, 0.6854, 0.1648], ["O", "4e", 0.3818, 0.0744, 0.5401], ["O", "4e", 0.4104, 0.5525, 0.3238], ["O", "4e", 0.491, 0.674, 0.5289]], "relaxed_in": "r²SCAN", "starting_structure": "a measured one from the Crystallography Open Database"}, "ground_state": {"method": "r²SCAN", "program": "our DFT code", "energy_above_hull_meV_per_atom": 2, "magnetic_order_without_4f_moments": "none"}, "notes_on_the_results": {"notes": ["Charges from +1 to −1 were calculated, in a supercell of 228 atoms whose images lie 10.9 Å apart. There, at one mean-value k-point, away from Γ, VASP relaxed eleven defect structures with PBEsol, and then, with r²SCAN, the best at each charge that the defect held. A relaxation stops, often at its first step in the second functional, once it is predicted to gain under 4 meV more in the first or 8 meV in the second, and that gain is counted. One that runs out of steps may have up to 50 meV left. The size correction (after Kumagai and Oba) uses a static permittivity of 6.9 to 9.0 by axis. Of three sites it is on the one that is lowest at a charge of −1, by 0.24 and 0.28 eV in PBEsol. Its other charges were started only there, and on another site its levels may differ.", "VASP then ran HSE06 on three of the defect's structures and on the perfect cell, with the atoms held. Those are the states that were stable in r²SCAN or might become so, and the hybrid hasn't tested any other charge. The valence-band top is the perfect cell's highest level, moved by r²SCAN's step from its k-point to the true top, and the gap of 6.6 eV is HSE06's by our DFT code. The 4f electrons of Ho are held in the core, so any band edge, level or trapping that they would bring is left out.", "As the Fermi level rises through the gap, the defect's charge goes from +1 to 0, then −1. (+1/0) lies 0.81 eV above the valence-band top and 5.78 eV below the conduction-band bottom. (0/−1) lies 1.06 eV above the valence-band top and 5.52 eV below the conduction-band bottom.", "Counting from the valence-band top, the study from r²SCAN's energies, in the same gap, has (+1/0) at 0.50 eV; (0/−1) at 1.27 eV.", "At a charge of −1, it has 3 O at 1.48 to 1.54 Å, where B had 3 O at 1.35 to 1.39 Å. At a charge of 0, with one unpaired electron and 85% of the atoms' spin on two O, it has 3 O at 1.48 to 1.52 Å, where B had 3 O at 1.35 to 1.39 Å. At a charge of +1, it has 3 O at 1.41 to 1.54 Å, where B had 3 O at 1.35 to 1.39 Å, and lies 0.3 Å off the site, and two O have formed a bond of 1.57 Å.", "At a charge of +1, HSE06 leaves a force of 0.7 eV/Å, net of any in the perfect cell, on an atom, so that state might gain up to some tenths of an eV by relaxing.", "In the study in r²SCAN, the last hole at a charge of +1 is bound hardly more deeply, if at all, than one that traps itself in the perfect crystal, which gains 0.93 eV with its self-interaction avoided. So it may belong or pass to the host, and that charge may not be stable. HSE06 often makes so wide a gap too narrow, by a few tenths of an eV or, in the widest, by over 2 eV, so levels may lie further from one edge or both than is given, and one just inside the true gap may be missed."], "on_the_method": {"known_error": "Only two deep acceptors' levels were checked, which were 0.06 and 0.13 eV deeper than measured."}}, "run_times": {"this_property": ["Our DFT code, r²SCAN single point (76 atoms, 16 k-points): 13 s on 16 vCPUs (AMD EPYC).", "Our DFT code, HSE06 single point (76 atoms, 10 k-points): 3.0 min on 32 vCPUs (AMD EPYC).", "Our DFT code, r²SCAN single point with band energies (76 atoms, 24 k-points, bands at 4 k-points): 19 s on 16 vCPUs (AMD EPYC).", "Our DFT code, r²SCAN DFPT Γ-point phonons, permittivity and Born charges with their ground state (76 atoms, 16 k-points): 1.8 h on 16 vCPUs (AMD EPYC).", "pydefect, finite-size charge corrections, 12 runs: 3 to 6 s each on 4 vCPUs (AMD EPYC), summing to 50 s.", "Its runs, timed or not, include those on the perfect crystal, and the semilocal search for the defect's structures."]}}